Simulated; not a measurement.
{"formula": "Ba2Zn2As2O", "space_group": "P6_3/mmc", "property": "electric field gradients and quadrupole couplings", "method": {"name": "r²SCAN", "program": "dft", "known_error": "In our tests on 74 crystals, 83 quadrupole couplings of various elements lay typically 10% from the measured ones, and within 25% four times in five, though small ones can be far off."}, "notes": ["The gradients are for atoms at rest. Vzz is the tensor's principal value of largest size. A coupling is the size of eQVzz/h, for the isotope's tabulated quadrupole moment Q (Stone, IAEA, INDC(NDS)-0833, 2021). A site's number counts its element's sites in the structure's order.", "The remaining notes are on the crystal's structure and ground state.", "The gap of an oxide of Zn, Cd, In or tetravalent Sn in r²SCAN is often half the real one."], "values": {"sites": {"Ba1": {"Vzz_1e21_V_per_m2": -1.34, "asymmetry": 0.0, "isotope": "137Ba", "quadrupole_coupling_size_MHz": 7.62, "highest_NQR_line_MHz": 3.81}, "Ba2": {"Vzz_1e21_V_per_m2": 22.6, "asymmetry": 0.0, "isotope": "137Ba", "quadrupole_coupling_size_MHz": 129, "highest_NQR_line_MHz": 64.5}, "Zn": {"Vzz_1e21_V_per_m2": -0.107, "asymmetry": 0.0, "isotope": "67Zn", "quadrupole_coupling_size_MHz": 0.317, "highest_NQR_line_MHz": 0.095}, "As": {"Vzz_1e21_V_per_m2": -14.6, "asymmetry": 0.0, "Vzz_axis": "along c", "isotope": "75As", "quadrupole_coupling_size_MHz": 110, "highest_NQR_line_MHz": 55.0}, "O": {"Vzz_1e21_V_per_m2": 10.6, "asymmetry": 0.0, "isotope": "17O", "quadrupole_coupling_size_MHz": 6.58, "highest_NQR_line_MHz": 1.97}}}, "structure": {"cell": {"a": 4.395, "c": 19.473}, "sites": [["Ba", "2a", 0, 0, 0], ["Ba", "2b", 0, 0, 0.25], ["Zn", "4f", "1/3", "2/3", 0.1437], ["As", "4f", "1/3", "2/3", 0.6113], ["O", "2c", "1/3", "2/3", 0.25]], "relaxed_in": "r²SCAN", "starting_structure": "a calculated one from the Open Quantum Materials Database"}, "ground_state": {"method": "r²SCAN", "program": "dft", "energy_above_hull_meV_per_atom": 0, "magnetic_order": "none"}, "notes_on_the_results": {"notes": ["By Löwdin's projections, As's p orbital along the axis of Vzz holds 1.49 electrons, and the two across it 1.39 each on average. These counts move charge from anions to cations, so they compare only between sites with like neighbours, and to about 0.03 electron. In our tests an imbalance of under 0.2 electron followed the gradient poorly."]}, "run_times": {"this_property": ["r²SCAN single point with electric field gradients (14 atoms, 162 k-points): 16 s on 4 vCPUs (AMD EPYC).", "r²SCAN single point (14 atoms, 162 k-points): 20 s on 4 vCPUs (AMD EPYC).", "Together these used 2.4 vCPU-minutes."]}}